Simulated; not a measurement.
{"formula": "LiLa2OsO6", "space_group": "P2_1/c", "property": "surface energy and band edges", "of": {"face": "(0 1 1)", "termination": "half a plane of Li, with O at 0.80 Å beneath it as cut"}, "method": {"name": "r²SCAN on a slab", "program": "dft"}, "notes": ["The cut leaves half of one plane on each side, and a face that ends in a whole plane can have very different values.", "The cut breaks 14.8 La–O (2.44 to 2.77 Å) and 11.1 Li–O (2.09 to 2.13 Å) bonds per nm², for the two new faces together.", "The slab is bare and stoichiometric. A learned potential (PET-OMat) chose its cut and starting positions, from which r²SCAN relaxed it.", "The values leave out spin–orbit coupling.", "The remaining notes are on the crystal's structure and ground state.", "With spin–orbit coupling a gap in r²SCAN is usually too narrow, so it needn't be nearer the real one than the gap without.", "The magnetic orders were compared without spin–orbit coupling, which is strong on Os, and can change which is lowest.", "r²SCAN can choose the wrong magnetic order, or give one to a crystal that really has none."], "caution": "Some of these results are doubtful; see the notes after them.", "structure": {"cell": {"a": 5.562, "b": 5.674, "c": 9.628, "beta": 125.14}, "sites": [["Li", "2a", 0, 0, 0], ["La", "4e", 0.2396, 0.0479, 0.7489], ["Os", "2d", 0.5, 0, 0.5], ["O", "4e", 0.1745, 0.1979, 0.4578], ["O", "4e", 0.2596, 0.7179, 0.455], ["O", "4e", 0.3399, 0.0208, 0.2578]], "relaxed_in": "r²SCAN", "starting_structure": "a calculated one from the Materials Project", "slab": {"atoms": 120, "thickness_A": 13.8, "surface_cell": {"a": 11.12, "b": 11.17, "gamma": 119.7}}}, "values": {"surface_energy_J_per_m2": null, "ionisation_energy_eV": null, "electron_affinity_eV": null}, "ground_state": {"method": "r²SCAN", "program": "dft", "energy_above_hull_meV_per_atom": 0, "magnetic_order": "antiferromagnetic"}, "notes_on_the_results": {"notes": ["More than 3.5 Å below the face, neighbouring atoms move 0.7 Å against each other as the slab relaxes, so it may no longer be a piece of this crystal. So its figures are unreliable, and none is given as a value.", "The remaining notes are on the crystal's structure and ground state.", "The ground state's band edges weren't searched for again with spin–orbit coupling, so its gap with that may be too wide.", "Without a U, the gap in r²SCAN of a compound with moments on an open d shell can be several times too narrow."], "on_the_method": {"known_error": "None applies, since it gives no value."}}, "run_times": {"this_property": ["The learned potential PET-OMat, first guess at the structure, which DFT may not use (40 atoms): 8 s on 4 vCPUs (Intel Xeon).", "The learned potential PET-OMat, screening and relaxations of candidate slabs, 4 runs: from 2.3 min (at most 96 atoms, 1 face) to 14 min (at most 200 atoms, 8 faces) on 16 vCPUs, summing to 25 min.", "r²SCAN single point, 15 runs (spin-polarised): from 15 s (40 atoms, 24 k-points) to 5.8 min (120 atoms, 9 k-points, cell with vacuum) on 16 vCPUs (AMD EPYC), summing to 34 min.", "r²SCAN single point, 3 runs (spin-polarised, cell with vacuum): from 9.3 min (120 atoms, 49 k-points) to 24 min (200 atoms, 25 k-points) on 32 vCPUs, summing to 49 min.", "r²SCAN relaxation in a fixed cell, 5 runs (spin-polarised, cell with vacuum): from 1.7 min (80 atoms, 6 k-points, 8 steps) to 6.0 min (120 atoms, 4 k-points, 11 steps) on 16 vCPUs (AMD EPYC), summing to 22 min.", "r²SCAN single point with band energies, 3 runs (spin-polarised): from 17 s (40 atoms, 16 k-points, bands at 1 k-point) to 8.0 min (120 atoms, 12 k-points, bands at 17 k-points, cell with vacuum) on 16 vCPUs (AMD EPYC), summing to 15 min.", "HSE06 single point (40 atoms, 16 k-points, spin-polarised): 39 s on 32 vCPUs (AMD EPYC).", "HSE06 single point, 2 runs (80 atoms, spin-polarised, cell with vacuum): 3.7 min (4 k-points) and 12 min (6 k-points) on 16 vCPUs (AMD EPYC).", "Together these used 56 vCPU-hours.", "These runs were for 6 cuts of its faces together."]}}